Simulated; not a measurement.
{"formula": "CsBr", "space_group": "Pm-3m", "property": "relaxed structure and ground state", "method": {"name": "vdW-DF-cx", "program": "VASP 6.6.1", "in_general": "The crystal is relaxed with density functional theory in VASP, a plane-wave PAW code, using vdW-DF-cx, a nonlocal van der Waals functional, with spin. DFT starts from a learned potential's guess (PET-MAD or PET-OMat) where that lies near the starting structure, and from the starting structure too where the guess goes far. A few collinear magnetic orders are tried wherever a moment survives, and the relaxation keeps the starting symmetry unless such an order lowers it. All this is at 0 K, for perfectly ordered crystals, without zero-point energy, spin–orbit coupling or a Hubbard U. VASP gives the energies, forces and stresses, and our own optimiser moves the atoms and the cell, with the stress corrected for the finite cutoff."}, "values": {"volume_Å3_per_atom": 38.45, "density_g_per_cm3": 4.6, "formation_energy_eV_per_atom": -1.873, "band_gap_eV": 4.6, "least_direct_gap_eV": 4.6, "magnetic_order": "none"}, "structure": {"cell": {"a": 4.253}, "sites": [["Cs", "1a", 0, 0, 0], ["Br", "1b", 0.5, 0.5, 0.5]], "relaxed_in": "vdW-DF-cx", "starting_structure": "a measured one from the Crystallography Open Database", "before_relaxation": {"space_group": "Pm-3m", "cell": {"a": 4.286}, "sites": [["Cs", "1a", 0, 0, 0], ["Br", "1b", 0.5, 0.5, 0.5]]}}, "measured": ["Measured at an unlisted temperature: a = 4.286 Å (Wyckoff, Crystal Structures, volume 1, 1963; COD 9008788). That cell is probably in the old kX units, and so may be 0.2% too short. The relaxed volume is 2.3% smaller."], "notes_on_the_results": {"notes": ["Relaxed CsBr: space group Pm-3m, 2 atoms in the primitive cell, 38.45 Å³ per atom, 4.60 g/cm³", "Neighbours: Cs has 8 Br at 3.68 Å [CsBr₈ cube]. Br has 8 Cs at 3.68 Å.", "Formation energy: −1.873 eV per atom, from bcc Cs (space group Im-3m) and solid Br₂ (space group Cmce).", "Magnetism: no moments survive from a start with parallel spins.", "Band gap (vdW-DF-cx): 4.60 eV, direct, at Γ."]}, "run_times": {"this_calculation": ["The learned potential PET-MAD, first guess at the structure, which DFT may not use (2 atoms): 14 s on 4 vCPUs (Intel Xeon).", "VASP, vdW-DF-cx single point (2 atoms, 54 k-points, spin-polarised, light settings): 14 s on 16 vCPUs (Intel Xeon).", "The learned potential PET-OMat, finite-difference Hessian to precondition DFT's relaxation, 2 runs (2 atoms): 10 s each on 4 vCPUs (AMD EPYC).", "VASP, vdW-DF-cx relaxation, 2 runs (2 atoms): 32 s (54 k-points, 4 steps) and 33 s (256 k-points, 3 steps) on 16 vCPUs.", "VASP, vdW-DF-cx single point with band energies (2 atoms, 108 k-points, bands at 50 k-points): 13 s on 16 vCPUs (AMD EPYC).", "Together these used 27 vCPU-minutes."]}}